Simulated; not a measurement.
{"formula": "KF", "space_group": "Fm-3m", "property": "the band gap as a Kohn–Sham gap plus an explicit derivative discontinuity", "method": {"name": "the GLLB-SC potential, starting from the crystal as relaxed in r²SCAN", "program": "GPAW 26.7.0", "run_in": "GLLB-SC", "in_general": "Kuisma and colleagues' potential (2010) models exact exchange, and jumps when an electron is added. It runs self-consistently on the ground state's structure, in any antiferromagnetic order, without spin–orbit coupling. Against measured gaps (Tran and Blaha's list, 2017), at measured cells, ours err by 0.35 eV without bias for 29 common s–p semiconductors. They average 0.8 eV too high for 19 wide-gap insulators, and 0.9 too low for four copper(I) compounds. GPAW gives the levels and the discontinuity, and our own scripts find the band edges. Any check in JDFTx uses pseudopotentials from an atomic solver of our own, since it can't read GPAW's files."}, "structure": {"cell": {"a": 5.318}, "sites": [["K", "4a", 0, 0, 0], ["F", "4b", 0.5, 0.5, 0.5]], "relaxed_in": "r²SCAN", "starting_structure": "a measured one from the Crystallography Open Database"}, "values": {"band_gap_in_GLLB-SC_in_eV": 12.52, "excess_of_the_least_direct_gap_over_the_band_gap_in_GLLB-SC_in_eV": 0}, "notes_on_the_results": {"notes": ["Band gap in GLLB-SC, by GPAW, on the structure that r²SCAN gave: 12.52 eV, direct, at Γ.", "The Kohn–Sham levels lie 8.92 eV apart, and the derivative discontinuity raises the empty ones by 3.60 eV.", "Band gap in r²SCAN itself, by our DFT code in the ground state: 6.91 eV, direct, at Γ."]}, "run_times": {"this_calculation": ["GPAW, GLLB-SC ground state and band-edge search (2 atoms, 6×6×6 k-mesh): 12 s on 16 vCPUs (AMD EPYC)."]}}